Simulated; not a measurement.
{"material": "amorphous Al₅₇B₃₅Si₈ oxide", "family": "silicate glasses and oxynitrides", "design": {"base": "Al", "second": "Si", "second_percent": 8, "third": "B", "third_percent": 35, "fourth": null, "fourth_percent": 0, "nitrogen": 0}, "nominal_atomic_percent": {"Al": 22.44, "B": 13.78, "O": 60.63, "Si": 3.15}, "method": "One cell of this glass, which learned potentials quenched from the melt and DFT then relaxed. One cell's values scatter about the glass's. Springs kept the hot anions from pairing. So fast a quench leaves more disorder than a real glass has, and the composition may really crystallise or unmix. VASP then calculated the cells in r²SCAN+rVV10 at one k-point, without spin. A cell counts as relaxed if no force is over 0.15 eV/Å. A learned potential proposes how the ions follow a strain or a field, and directions in which it slides are pinned. That can leave one cell's modulus a fifth too high. The moduli are Voigt's averages, an upper bound. Neighbours are counted within 1.32 times the cation's usual distance to its three nearest anions, and their means are over the cations. The mean bond length averages each kind of bond's median. The formation energy is from the elements' crystals and molecules, whose runs had their own cutoff and k-meshes, with no correction. The electrons' responses are plain r²SCAN's. The spectrum is of independent electrons on a finer mesh, with the empty bands raised by HSE06's shift. Tauc's line is fitted where α is 30,000 to 200,000 per cm, and no gap is given where it ends well below the cells' lowest transitions. The index is at 633 nm, from ε∞ in a finite field, with that spectrum's dispersion.", "check_against_measurements": {"summary": "Against measurements on dense films and bulk glasses of oxides and oxynitrides, this method's mean error, and its root-mean-square error in a change, were: density 1% low and 5% (45 cases); Young's modulus 18% low and 21% (29 cases); index 1% high and 3% (34 cases); dielectric constant κ 3% low and 37% (76 cases); Tauc gap 13% low and 23% (31 cases, and 1 with no value). Over amorphous materials of all sorts, they were 1% high and 2% for 50 bond lengths, and 1% high and 13% for 53 coordination numbers. No formation energy or thermal conductivity was compared.", "properties": {"density": {"bar": "met", "least_change_taken_as_resolved": "12%"}, "Young's modulus": {"bar": "missed, with an error in a change of 21% (23% among films), against a bar of 11% and 64% for predicting no change", "least_change_taken_as_resolved": "26%"}, "refractive index": {"bar": "missed, with an error in a change of 4.1% among films, against a bar of 3.5% and 19% for predicting no change", "least_change_taken_as_resolved": "7%"}, "dielectric constant κ": {"bar": "missed, with an error in a change of 37% (45% among films), against a bar of 15% and 90% for predicting no change", "least_change_taken_as_resolved": "45%"}, "Tauc gap": {"bar": "missed, with an error in a change of 23%, against a bar of 9% and 39% for predicting no change", "least_change_taken_as_resolved": "26%"}, "mean bond length": {"bar": "missed, with an error in a change of 2.7% among films, against a bar of 2% and 22% for predicting no change", "least_change_taken_as_resolved": "4%"}, "mean coordination number": {"bar": "missed, with an error in a change of 13% (15% among films), against a bar of 10% and 69% for predicting no change", "least_change_taken_as_resolved": "17%"}}}, "atoms_in_the_cell": {"Al": 22, "B": 14, "O": 60, "Si": 3}, "density_g_per_cm3": 2.724, "youngs_modulus_gpa": 105.286, "mean_coordination": 4.026, "mean_bond_length_angstrom": 1.677, "formation_energy_ev_per_atom": -2.918, "static_dielectric_constant": 6.663, "refractive_index": 1.604, "tauc_gap_ev": 6.62, "bulk_modulus_gpa": 58.884, "shear_modulus_gpa": 43.796, "electronic_dielectric_constant": 2.54, "hse06_gap_between_levels_at_gamma_ev": 5.992, "failures": [], "structure_from_the_learned_potential": {"cubic_cell_side_angstrom": 10.363, "positions_angstrom": {"Al": [[4.841, 8.501, 9.628], [2.123, 8.538, 5.965], [1.356, 6.083, 2.129], [2.086, 3.727, 5.655], [7.099, 2.418, 2.805], [6.268, 0.835, 0.637], [0.574, 1.101, 5.678], [1.781, 7.677, 8.906], [10.331, 3.852, 3.884], [3.726, 5.839, 0.101], [0.601, 4.723, 8.322], [7.408, 8.977, 8.682], [1.74, 0.728, 1.049], [3.675, 5.061, 7.93], [4.285, 8.89, 1.765], [0.487, 1.999, 8.834], [2.749, 10.24, 3.812], [5.265, 4.475, 2.803], [9.809, 7.853, 7.666], [7.786, 6.638, 6.535], [1.38, 3.58, 1.016], [9.475, 0.935, 1.825]], "B": [[8.038, 2.852, 4.977], [0.321, 6.309, 5.479], [7.644, 5.225, 1.594], [5.367, 5.693, 5.427], [9.207, 7.03, 2.173], [4.782, 8.739, 4.437], [3.318, 5.626, 3.848], [2.724, 1.621, 7.157], [4.863, 1.746, 3.373], [8.152, 1.282, 8.961], [8.655, 0.765, 4.632], [4.849, 8.744, 6.838], [2.741, 0.036, 8.931], [8.509, 3.08, 7.377]], "O": [[3.577, 8.345, 6.943], [0.053, 10.023, 1.067], [1.534, 10.142, 5.093], [5.416, 3.0, 3.726], [2.813, 6.511, 3.007], [8.055, 3.503, 6.128], [2.818, 4.471, 4.271], [1.266, 1.556, 7.271], [8.065, 8.286, 7.196], [4.793, 5.708, 4.034], [8.355, 5.976, 2.469], [3.758, 1.263, 3.897], [7.879, 1.55, 1.42], [7.455, 1.597, 4.606], [3.38, 0.682, 7.908], [5.505, 8.817, 5.608], [0.561, 4.44, 2.374], [0.863, 2.596, 4.796], [1.737, 0.734, 9.619], [5.557, 9.008, 8.008], [7.249, 0.306, 9.42], [1.419, 7.054, 5.383], [9.225, 0.4, 3.486], [5.728, 1.18, 2.455], [2.111, 5.292, 0.744], [4.458, 4.458, 1.246], [6.898, 4.193, 2.177], [0.829, 3.519, 9.678], [5.282, 8.763, 3.193], [0.553, 1.962, 1.645], [1.021, 7.853, 0.15], [0.262, 6.421, 8.466], [3.088, 9.154, 9.357], [3.6, 3.812, 9.234], [3.391, 8.769, 4.51], [7.588, 5.781, 8.05], [9.521, 6.798, 6.074], [6.645, 6.074, 5.386], [9.253, 0.725, 5.844], [3.22, 2.479, 6.306], [0.325, 4.985, 5.135], [8.62, 3.325, 3.812], [9.772, 3.434, 7.738], [5.424, 2.223, 0.026], [9.241, 8.761, 9.237], [6.629, 7.715, 9.705], [3.016, 6.444, 8.874], [2.86, 2.418, 0.992], [4.196, 7.475, 0.686], [7.701, 2.237, 8.079], [7.593, 5.406, 0.263], [8.827, 7.955, 1.247], [5.238, 5.621, 9.308], [0.067, 7.079, 2.711], [9.423, 1.203, 9.352], [2.741, 9.952, 2.042], [4.572, 5.363, 6.438], [5.234, 9.761, 0.517], [2.007, 4.576, 7.229], [1.051, 8.647, 7.505]], "Si": [[4.147, 3.122, 0.208], [9.996, 8.628, 0.324], [6.769, 6.09, 9.391]]}}, "structure_relaxed_by_dft": {"cubic_cell_side_angstrom": 10.294, "positions_angstrom": {"Al": [[4.808, 8.413, 9.564], [2.147, 8.472, 5.948], [1.268, 6.215, 1.906], [2.056, 3.729, 5.562], [7.055, 2.412, 2.78], [6.229, 0.801, 0.652], [0.568, 1.098, 5.623], [1.76, 7.571, 8.91], [10.273, 3.848, 3.776], [3.749, 5.76, 0.089], [0.575, 4.673, 8.263], [7.372, 8.908, 8.643], [1.768, 0.762, 1.051], [3.626, 4.992, 7.841], [4.263, 8.793, 1.768], [0.49, 1.976, 8.75], [2.723, 10.159, 3.793], [5.203, 4.455, 2.8], [9.764, 7.79, 7.617], [7.751, 6.598, 6.458], [1.362, 3.588, 1.006], [9.434, 0.908, 1.856]], "B": [[7.966, 2.844, 4.942], [0.356, 6.255, 5.42], [7.584, 5.217, 1.607], [5.289, 5.686, 5.355], [9.045, 7.055, 2.273], [4.817, 8.689, 4.401], [3.21, 5.648, 3.738], [2.738, 1.63, 7.086], [4.819, 1.746, 3.379], [8.085, 1.276, 8.908], [8.585, 0.732, 4.634], [4.868, 8.707, 6.799], [2.712, 0.016, 8.858], [8.402, 3.09, 7.341]], "O": [[3.606, 8.284, 6.896], [0.105, 9.952, 1.069], [1.521, 10.045, 5.08], [5.39, 2.996, 3.737], [2.706, 6.538, 2.903], [7.94, 3.498, 6.089], [2.759, 4.452, 4.136], [1.276, 1.573, 7.194], [8.036, 8.235, 7.155], [4.707, 5.736, 3.964], [8.15, 6.026, 2.535], [3.71, 1.259, 3.894], [7.842, 1.506, 1.428], [7.397, 1.574, 4.576], [3.368, 0.66, 7.835], [5.537, 8.798, 5.575], [0.46, 4.511, 2.252], [0.857, 2.566, 4.699], [1.73, 0.738, 9.547], [5.554, 8.969, 7.978], [7.208, 0.282, 9.382], [1.473, 6.979, 5.367], [9.184, 0.347, 3.503], [5.673, 1.187, 2.442], [2.129, 5.238, 0.687], [4.423, 4.397, 1.236], [6.832, 4.164, 2.138], [0.807, 3.481, 9.611], [5.319, 8.68, 3.157], [0.556, 1.965, 1.68], [0.978, 7.632, 0.322], [0.281, 6.376, 8.448], [3.032, 9.058, 9.315], [3.578, 3.741, 9.127], [3.42, 8.711, 4.476], [7.59, 5.722, 7.972], [9.489, 6.758, 6.022], [6.572, 6.067, 5.333], [9.182, 0.732, 5.853], [3.226, 2.5, 6.238], [0.332, 4.929, 5.077], [8.556, 3.308, 3.775], [9.682, 3.416, 7.67], [5.406, 2.181, 0.009], [9.219, 8.648, 9.218], [6.605, 7.63, 9.644], [3.047, 6.398, 8.801], [2.841, 2.387, 0.982], [4.188, 7.39, 0.686], [7.598, 2.26, 8.074], [7.662, 5.373, 0.266], [8.693, 8.001, 1.336], [5.259, 5.51, 9.274], [10.279, 7.051, 2.79], [9.369, 1.161, 9.242], [2.736, 9.872, 2.027], [4.503, 5.317, 6.36], [5.191, 9.671, 0.517], [1.963, 4.541, 7.16], [1.078, 8.579, 7.496]], "Si": [[4.129, 3.076, 0.183], [9.914, 8.548, 0.401], [6.781, 6.008, 9.33]]}}, "run_times": ["melt and quench on the learned potential PET-MAD-S 1.6 (with VASP's single points, to correct its pressure), 6 runs (99 to 102 atoms): 2,684 to 7,540 s each on 4 vCPUs (AMD EPYC, Intel Xeon).", "r²SCAN+rVV10 relaxation in VASP, 6 runs (99 to 102 atoms): 184 to 380 s each on 16 vCPUs (AMD EPYC, Intel Xeon).", "r²SCAN response to a field in VASP, 4 runs (99 atoms): 512 to 1,149 s each on 16 vCPUs (AMD EPYC).", "r²SCAN+rVV10 force constants in VASP, 4 runs (99 atoms): 500 to 594 s each on 16 vCPUs (AMD EPYC).", "r²SCAN+rVV10 elastic constants in VASP, 5 runs (99 to 102 atoms): 568 to 867 s each on 16 vCPUs (AMD EPYC, Intel Xeon).", "HSE06 levels in VASP, 4 runs (99 atoms): 97 to 140 s each on 16 vCPUs (AMD EPYC, Intel Xeon).", "r²SCAN optical spectrum in VASP, 4 runs (99 atoms): 216 to 522 s each on 16 vCPUs (AMD EPYC, Intel Xeon).", "r²SCAN+rVV10 elastic constants in VASP, with no result: 701 s on 16 vCPUs (AMD EPYC)."]}